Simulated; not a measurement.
{"formula": "CmPoBr", "space_group": "P4/nmm", "property": "band gap", "method": {"name": "HSE06, without phonons or spin–orbit coupling", "program": "dft", "known_error": "We have no test on such magnets, and in our tests on four magnetic dioxides of actinides HSE06 missed the measured gap by 0.3 eV on average."}, "notes": ["Spin–orbit coupling, which is left out, may narrow or close this gap.", "In our tests on 27 insulators with polonium, it took 0.7 eV off the gap in the median, and up to 1.5.", "HSE06 with spin–orbit coupling isn't set up here for magnets.", "The remaining notes are on the crystal's structure and ground state.", "Nearly all the compounds of Cm and Po from which the hull is built are copies of like elements' compounds, so a missing competing phase is likelier than usual.", "r²SCAN+rVV10 can choose the wrong magnetic order, or give one to a crystal that really has none."], "caution": "The crystal's structure or ground state is in some doubt; see the notes after the results.", "values": {"band_gap_eV": 0.66, "gap_type": "direct", "valence_top_at": "Γ", "conduction_bottom_at": "Γ", "least_direct_gap_eV": 0.66, "band_gap_with_spin_orbit_eV": null}, "structure": {"origin_choice": 2, "cell": {"a": 4.609, "c": 8.392}, "sites": [["Cm", "2c", 0.25, 0.25, 0.2449], ["Po", "2c", 0.25, 0.25, 0.6345], ["Br", "2a", 0.75, 0.25, 0]], "relaxed_in": "r²SCAN+rVV10", "starting_structure": "a guess, made by putting other elements into another crystal's structure, with its cell estimated from like compounds, by learned potentials and a fit to DFT's volumes"}, "ground_state": {"method": "r²SCAN+rVV10", "program": "dft", "energy_above_hull_meV_per_atom": 45, "band_gap_eV": 0.49, "band_gap_with_spin_orbit_eV": 0.0, "magnetic_order": "ferromagnetic", "kind_of_order_is_decided_in_this_method": false}, "notes_on_the_results": {"notes": ["Both edges belong to the majority spin.", "The remaining notes are on the crystal's structure and ground state.", "The magnetic order is undecided, since the lowest states are too close to rank with confidence.", "The gap depends on the order: in r²SCAN+rVV10 and on the same k-points, another state, with opposed spins and no net moment, has a gap that is 0.43 eV wider."]}, "run_times": {"this_property": ["HSE06 single point with band energies, 2 runs (6 atoms, 75 k-points, bands at 1 k-point, spin-polarised): 83 s to 1.9 min each on 16 vCPUs (Intel Xeon).", "PBEsol+U single point, 2 runs (6 atoms, 18 k-points, spin-polarised): 7 to 9 s each on 4 vCPUs (Intel Xeon).", "PBEsol+U search for the lowest filling of the orbitals (6 atoms, 18 k-points, spin-polarised, light settings): 7 s on 4 vCPUs (Intel Xeon).", "Together these used 55 vCPU-minutes."]}}